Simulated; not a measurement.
{"property": "capture of carriers at a defect's level", "host": "β-Ga₂O₃", "formula": "Ga2O3", "space_group": "C2/m", "defect": "Mn on a site of Ga", "symbol": "Mn_Ga", "level": "(0/-1)", "lies_on": "site 2 of Ga's 2 kinds (6 O at a mean 2.00 Å in the crystal)", "series": ["Capture at the levels of Mn_Ga in β-Ga₂O₃", "Capture at the (0/-1) level of Mn_Ga in β-Ga₂O₃, alone and with a neighbouring defect", "Capture at the (0/-1) level of defects on a site of Ga in β-Ga₂O₃", "Capture at the (0/-1) level of Mn on a cation's site, in several hosts"], "method": "Every value is calculated by DFT, and not measured, in our plane-wave PAW DFT code. Each is under its method's name: the screened hybrid HSE06; DD-r²SCAN, which is r²SCAN with a share of 1/ε∞ = 0.265 of unscreened exact exchange; the middle-range hybrid HISS; or plain r²SCAN, whose gap is too narrow. The cell has 170 sites, on r²SCAN's lattice, with one mean-value k-point and smooth cutoffs centred on 510 eV (HSE06 and HISS) and 540 eV (DD-r²SCAN and r²SCAN). Each charge's start came from a search of many sites, shapes and spins in r²SCAN and HSE06. HSE06 relaxed those starts. To find two states that a downhill path joins, one charge's structure is then given the other charge and relaxed. Each method relaxed both states at those spins, and followed each along the line through the minima, with closed shells kept unpolarised. Lower electronic states were searched for at both minima's structures, and not at the other points. The points take a looser SCF tolerance than the default, which moved a test's energy by under 0.2 meV. Where the carrier leaves its orbital on the defect, the difference of the two curves is extended as a straight line. Levels have Kumagai and Oba's correction (Phys. Rev. B 89, 195205), and count from that method's own band edges. The ions beyond the cell are added, as a second vibration that a point charge displaces, to the relaxation energies, Huang–Rhys factors, light, barriers and cross-sections. Cross-sections follow Alkauskas, Yan and Van de Walle (Phys. Rev. B 90, 075202), on each method's anharmonic curves. All take HSE06's electron–phonon coupling with the bands within 26 meV of the edge, uncorrected for the cell's charge, and a point charge's Sommerfeld factor at HSE06's harmonic mean mass. That analysis is by our own code. There is no spin–orbit coupling, dispersion term, vibrational entropy or narrowing of the gap by vibrations.", "lab_check": {"result": "This kind missed most of the marks that were set before it was compared with measurements. Only its levels passed. The figures are HSE06's, mostly for Si, Ge and GaN, and no gate oxide or silicon nitride was checked.", "levels": "Passed in HSE06 and DD-r²SCAN, and missed in the other two. 55 of 57 were found, and missed by 0.13 eV on average (10% of the gap), and by up to 0.67. DD-r²SCAN's missed by 0.13, HISS's by 0.18 and r²SCAN's by 0.28. Differences within a host missed by 0.14 eV, which is 90% of their mean size, though those over 0.2 eV had the right sign in 93% of pairs. The only three in oxides (Ga₂O₃ and ZnO) were all about 0.4 eV too shallow (34 to 71% of their depth). HSE06's gaps of GaN and AlN are 8% too narrow, and the other hybrids' 5 to 16% too wide. Oxides' gaps may be further off.", "relaxation_energies": "Missed. 20 were too large by 0.17 eV on average (53% of the measured mean), as an offset and not a factor, and the other hybrids' were larger still. In GaN about 0.07 eV of that comes from how the measured ones are defined. Changes within a host were good to 28%, and those over 0.1 eV had the right sign in 96% of pairs. Ten phonon energies were 37% too low, largely as they leave out the ions beyond the cell.", "light": "Missed. All 16 energies were too low, by 0.45 eV on average (17%; DD-r²SCAN's missed by 12% and HISS's by 11%) and by up to 1.3 in ZnO, though changes over 0.2 eV within a host all had the right sign. Ten widths in GaN were within 11% on average, but their order was unreliable.", "cross_sections": "Missed badly. 30 of 44 got a value. The 16 that release under three times their relaxation energy were off by a median factor of 10, and by up to 10⁵. The other 14 were off by a median factor of about 6,000, and by up to 10¹⁰ or more, nearly all too low, as were all 7 at attractive centres.", "barriers": "Missed. The cross-sections' own had a value for only 11, which missed by 0.02 eV on average, or as much as their size. Of the 16 classical barriers on the curves, 8 were under 0.1 eV, and the rest were 0.12 to 2.3 eV. So a high barrier or a small cross-section here doesn't show that the real capture is slow."}, "known_error": "A random sample, of 69 levels of 25 defects, was repeated in HSE06 in a cell about twice as large, at one k-point. In gaps over 2 eV the levels moved by 0.3% of the gap on average, the relaxation energies by 1.5% of their mean and the barriers by 5% of theirs. In narrower gaps those were 1.3%, 7% and 27%, the last mostly in a few cases. Cross-sections typically moved under twofold, but at worst by over 10⁵ (in Ge). By the later, fuller set of those repeats, about one in nine distances between the minima, and one in seven Huang–Rhys factors, moved by 10% or more. Searching 26 crossings in all coordinates changed their barriers by about 20% of their mean, and lowered 5 by over 0.1 eV. In a small cell, VASP's HSE06 repeated 172 sums of the two relaxation energies to 0.3% of their mean in the wider gaps, and to 0.5% in the narrower. In one more it ended in another electronic state, and was 55% higher. A barrier that rests on an extended curve is rough. Searching 47 defects again, with three times the random moves, found a state that was over 0.1 eV lower at 5 of their 154 stable charges (3%), all in oxides.", "definitions": "Q is the mass-weighted distance along the straight line from the higher charge's minimum (x = 0) to the lower's (x = 1). A charge's relaxation energy is its energy at the other's structure above its own minimum. Its phonon energy is from the cell's curvature along Q about that minimum, and its Huang–Rhys factor counts the phonons in its relaxation. A barrier on the curves is the least classical energy at which the two states meet, with the carrier at its band's edge. Tunnelling or a crossing off the line can make a real activation energy far lower, and a repulsive centre's field adds to it. Marcus's is (released − λ)²/4λ, for the mean relaxation energy λ, where the two are within twofold. A capture is inverted if it releases more than the final charge's relaxation energy. Light's energies are vertical ones, between the level and that band's edge. They're given where they lie in the gap and both charges keep the carrier on the defect, and don't show that it glows. A width is at half height, for a Gaussian. It takes one vibration along the line for all those in the cell, and so is narrower than they would give wherever soft and stiff ones both take part. A cross-section is for direct capture by many phonons alone, into one final structure, and is the coefficient over √(3kT/m), with the density-of-states mass. It leaves out capture through excited or hydrogen-like states, other vibrations, Auger capture and light, so a real one can be far larger. The carrier is taken to be in its band, though many oxides trap holes by themselves. A host's atom between the sites, with an empty site beside it, has sometimes just swung aside by about 1 Å, with its bonds whole. A small v is a vacancy.", "notes_with_values_in_HSE06_unless_they_name_another_method": ["In this host HSE06 traps a hole with no defect, about 0.24 eV from its band's edge. So a defect binds one only by as much as its level is deeper than that."], "band_gap_eV": {"HSE06": 4.21, "DD-r²SCAN": 5.54, "HISS": 5.39, "r²SCAN": 3.02}, "level_above_valence_band_eV": {"HSE06": 3.39, "DD-r²SCAN": 3.84, "HISS": 3.77, "r²SCAN": 2.87}, "distance_between_the_minima_u½Å": {"HSE06": 2.26, "DD-r²SCAN": 2.24, "HISS": 2.33, "r²SCAN": 2.11}, "longest_move_of_an_atom_Å": {"HSE06": 0.22, "DD-r²SCAN": 0.21, "HISS": 0.22, "r²SCAN": 0.19}, "part_of_each_relaxation_energy_from_ions_beyond_the_cell_eV": 0.3, "states": [{"charge": 0, "net_spin_μB": 4, "structure_in_HSE06": "One Mn lies on a 6-fold site of Ga, with 6 O at 1.92 to 2.21 Å.", "relaxation_energy_eV": {"HSE06": 1.4, "DD-r²SCAN": 1.46, "HISS": 1.55, "r²SCAN": 1.23}, "phonon_energy_meV": {"HSE06": 47, "DD-r²SCAN": 49, "HISS": 49, "r²SCAN": 46}, "Huang_Rhys_factor": {"HSE06": 27.0, "DD-r²SCAN": 28.0, "HISS": 29.0, "r²SCAN": 24.0}}, {"charge": -1, "net_spin_μB": 5, "structure_in_HSE06": "One Mn lies on a 6-fold site of Ga, with 6 O at 2.05 to 2.25 Å.", "relaxation_is_a_rough_one_from_an_extended_curve_in": "r²SCAN", "relaxation_energy_eV": {"HSE06": 1.44, "DD-r²SCAN": 1.53, "HISS": 1.62, "r²SCAN": 1.12}, "phonon_energy_meV": {"HSE06": 41, "DD-r²SCAN": 43, "HISS": 42, "r²SCAN": 40}, "Huang_Rhys_factor": {"HSE06": 32.0, "DD-r²SCAN": 33.0, "HISS": 35.0, "r²SCAN": 24.0}}], "electron_capture": {"reaction": "Mn_Ga(0) + e⁻ → Mn_Ga(-1)", "centre": "neutral", "energy_released_eV": {"HSE06": 0.82, "DD-r²SCAN": 1.7, "HISS": 1.62, "r²SCAN": 0.15}, "barrier_rests_on_an_extended_curve_in": "r²SCAN", "barrier_on_the_curves_eV": {"HSE06": 0.07, "DD-r²SCAN": 0.0, "HISS": 0.0, "r²SCAN": 0.23}, "Marcus's_barrier_eV": {"HSE06": 0.06, "DD-r²SCAN": 0.01, "HISS": 0.0, "r²SCAN": 0.22}, "emitted_light_eV": {"DD-r²SCAN": 0.17}, "absorbed_light_that_frees_the_carrier_eV": {"HSE06": 2.22, "DD-r²SCAN": 3.16, "HISS": 3.17, "r²SCAN": 1.38}, "doubts_on_the_cross_section": "With the coupling at Mn_Ga(0) instead, HSE06 gives 9.2e-16 cm².", "direct_multiphonon_cross_section_at_300_K_cm²": {"HSE06": 7.6e-17, "DD-r²SCAN": 7.8e-16, "HISS": 9e-16, "r²SCAN": 1.6e-19}, "its_range_among_the_hybrids_in_decades": 1.1, "in_HSE06": {"coupling_eV_per_u½Å": 0.013, "coupling_taken_at": "Mn_Ga(-1)", "Sommerfeld_factor_at_300_K": 1.0, "coefficient_at_300_K_cm³_per_s": 1.7e-09, "cross_section_cm²": {"150 K": 6.5e-17, "450 K": 8.9e-17}, "its_activation_energy_near_300_K_eV": 0.01}}, "hole_capture": {"reaction": "Mn_Ga(-1) + h⁺ → Mn_Ga(0)", "centre": "attractive", "energy_released_eV": {"HSE06": 3.39, "DD-r²SCAN": 3.84, "HISS": 3.77, "r²SCAN": 2.87}, "barrier_rests_on_an_extended_curve_in": "HSE06, DD-r²SCAN, HISS and r²SCAN", "barrier_on_the_curves_eV": {"HSE06": 0.76, "DD-r²SCAN": 1.02, "HISS": 0.85, "r²SCAN": 0.58}, "Marcus's_barrier_eV": {"HSE06": 0.68, "DD-r²SCAN": 0.92, "HISS": 0.76, "r²SCAN": 0.61}, "emitted_light_eV": {"HSE06": 1.99, "DD-r²SCAN": 2.38, "HISS": 2.22, "r²SCAN": 1.64}, "its_width_at_0_K_eV": {"HSE06": 0.58, "DD-r²SCAN": 0.61, "HISS": 0.61, "r²SCAN": 0.56}, "absorbed_light_that_frees_the_carrier_eV": {"DD-r²SCAN": 5.37, "HISS": 5.38}, "doubts_on_the_cross_section": "An attractive centre often captures much faster through its hydrogen-like states.", "direct_multiphonon_cross_section_at_300_K_cm²": {"HSE06": 1.7e-21, "DD-r²SCAN": 8.6e-24, "HISS": 2e-22, "r²SCAN": 1e-19}, "its_range_among_the_hybrids_in_decades": 2.3, "in_HSE06": {"coupling_eV_per_u½Å": 0.0089, "coupling_taken_at": "Mn_Ga(0)", "Sommerfeld_factor_at_300_K": 28.0, "coefficient_at_300_K_cm³_per_s": 1e-14, "cross_section_cm²": {"150 K": 1.7e-22, "450 K": 2.4e-20}, "its_activation_energy_near_300_K_eV": 0.15}}, "agreement_between_methods": {"the_level_lies": {"in the gap's upper half": "HSE06, DD-r²SCAN, HISS and r²SCAN"}, "the_lower_barrier_on_the_curves_is": {"the electron's": "HSE06, DD-r²SCAN, HISS and r²SCAN"}, "the_electron's_capture_is": {"not inverted": "HSE06 and r²SCAN", "inverted": "DD-r²SCAN and HISS"}, "the_hole's_capture_is": {"inverted": "HSE06, DD-r²SCAN, HISS and r²SCAN"}, "range_of_λ_among_the_hybrids_as_percent_of_its_mean": 11}, "atoms_in_HSE06": {"orbital_that_takes_the_carrier": "By Löwdin's projections at x = 0.5 and one k-point, which can make like atoms differ, it has 58% on Mn1 (mostly d), 10% on O3 (mostly p), 9% on O1 (mostly p), 9% on O2 (mostly p) and 6% on O4 (mostly p), and 0% on the half of the atoms that is furthest from the defect.", "bonds_and_near_distances_that_change_most_Å_from_0_to_-1": ["O4–Mn1 2.030 → 2.243", "O3–Mn1 1.951 → 2.163", "O2–Mn1 1.931 → 2.086", "O1–Mn1 1.917 → 2.054", "O3–Ga2 2.131 → 2.026", "Ga1–O4 2.126 → 2.027"], "columns": "atom | place at x = 0, in Å from the defect's middle | move to x = 1, in Å | moments at x = 0 and 1, in μB | Bader charges likewise", "nearest_atoms": ["Mn1 | 0.00 0.00 0.00 | -0.01 -0.01 -0.08 | 3.67 4.52 | 1.91 1.54", "O1 | -1.88 -0.01 -0.36 | -0.15 -0.01 -0.03 | 0.03 0.06 | -1.30 -1.36", "O2 | 0.32 -1.52 -1.15 | 0.11 -0.17 -0.10 | 0.03 0.07 | -1.30 -1.36", "O3 | 1.84 -0.02 0.64 | 0.15 0.01 0.12 | 0.01 0.05 | -1.31 -1.36", "O4 | -0.17 1.49 1.37 | 0.02 0.14 0.07 | 0.01 0.04 | -1.32 -1.36", "O5 | 0.39 1.62 -1.24 | 0.04 0.04 -0.01 | 0.09 0.07 | -1.34 -1.36", "O6 | -0.16 -1.65 1.47 | 0.01 -0.01 -0.03 | 0.06 0.04 | -1.35 -1.36", "Ga1 | 0.01 3.06 -0.06 | -0.01 -0.02 0.04 | 0.01 0.01 | 2.05 2.05", "Ga2 | 1.70 -1.56 2.10 | 0.01 0.04 -0.03 | 0.01 0.01 | 2.05 2.05"]}, "curves_in_HSE06": {"columns": "x | Q in u½Å | the cell's energy in eV above its own minimum, of Mn_Ga(0) | of Mn_Ga(-1). Brackets mark a point that the curve leaves out, as one charge's electrons are changing their state there or before it, and a dash one that wasn't obtained.", "points": ["-1.23 | -2.78 | 2.628 | –", "-0.93 | -2.11 | 1.425 | –", "-0.64 | -1.44 | 0.623 | –", "-0.33 | -0.75 | 0.161 | (1.664)", "0.00 | 0.00 | 0.000 | 1.146", "0.25 | 0.56 | 0.080 | 0.630", "0.50 | 1.13 | 0.306 | 0.272", "0.75 | 1.69 | 0.655 | 0.066", "1.00 | 2.26 | 1.101 | 0.000", "1.36 | 3.07 | (1.828) | 0.129", "1.79 | 4.03 | – | 0.582", "2.24 | 5.06 | – | 1.380", "2.74 | 6.18 | – | 2.580"]}, "repeats": {"HSE06_in_80_sites_at_one_k_point": {"level_above_valence_band_eV": 3.41, "distance_u½Å": 2.1, "relaxation_energies_eV": [1.39, 1.42], "barriers_eV": {"electron": 0.07}, "sum_of_that_cell's_own_two_relaxation_energies_at_those_structures_eV": {"HSE06 in our DFT code": 2.059, "HSE06 in VASP 6.6.1, at 600 eV": 2.052, "the RPA on HSE06's orbitals, in our DFT code, for which one k-point is rough, above all in a narrow gap": 2.114}}, "HSE06_in_340_sites_at_one_k_point": {"note": "A relaxation energy is a rough one, from an extended curve.", "level_above_valence_band_eV": 3.4, "distance_u½Å": 2.39, "relaxation_energies_eV": [1.4, 1.44], "barriers_eV": {"electron": 0.07}, "cross_sections_at_300_K_cm²": {"electron": 7e-17, "hole": 7.9e-24}}}, "host_crystal": {"primitive_cell_Å": ["0.0000 3.0398 0.0000", "-1.3888 0.0000 5.6410", "6.1283 -1.5199 0.0022"], "supercell_matrix": [[-2, -2, -1], [-4, 1, 0], [1, -1, -2]], "nearest_image_Å": 12.6, "means_over_directions_in_r²SCAN": {"optical_permittivity": 3.78, "static_permittivity": 11.0, "mean_longitudinal_optical_phonon_meV": 80}, "masses_of_one_band_and_valley_in_HSE06": {"electron": {"density_of_states": 0.27, "harmonic_mean": 0.27}, "hole": {"density_of_states": 3.7, "harmonic_mean": 3.6}}}, "run_times": ["HSE06 relaxation and search for lower electronic states in our DFT code, 3 runs (170 atoms): 28 to 50 s each on one H200.", "HSE06 in our DFT code: both charges' relaxations, the points of both curves, and the searches for lower electronic states, 3 runs (80 to 340 atoms): 127 to 829 s each on one H200.", "HSE06 relaxation of the perfect supercell, and band edges in the primitive cell, in our DFT code, 3 runs (80 to 340 atoms): 13 to 27 s each on one H200.", "HSE06 electron–phonon couplings with the band edges in our DFT code, 2 runs (170 to 340 atoms): 200 to 1,057 s each on one H200.", "DD-r²SCAN in our DFT code: both charges' relaxations, the points of both curves, and the searches for lower electronic states (170 atoms): 341 s on one H200.", "DD-r²SCAN relaxation of the perfect supercell, and band edges in the primitive cell, in our DFT code (170 atoms): 17 s on one H200.", "HISS in our DFT code: both charges' relaxations, the points of both curves, and the searches for lower electronic states (170 atoms): 274 s on one H200.", "HISS relaxation of the perfect supercell, and band edges in the primitive cell, in our DFT code (170 atoms): 51 s on one H200.", "r²SCAN in our DFT code: both charges' relaxations, the points of both curves, and the searches for lower electronic states (170 atoms): 2,085 s on 32 vCPUs (Intel Xeon).", "r²SCAN relaxation of the perfect supercell, and band edges in the primitive cell, in our DFT code (170 atoms): 20 s on 32 vCPUs (AMD EPYC).", "two points in the RPA on HSE06's orbitals in our DFT code, in the small cell, 2 runs (80 atoms): 189 to 191 s each on one H200."]}